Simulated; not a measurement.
{"formula": "HfZr2Co2", "space_group": "P4/mbm", "property": "magnetic ground state among collinear orders", "method": {"name": "r²SCAN", "program": "dft", "known_error": "On metals of V to Ni other than oxides and halides in our tests, it told rightly whether a magnet has a net moment or is an antiferromagnet in 82 of 96, made strong magnets' net moments 14% too large on average, and gave moments to 13 of 22 that have no magnetic order. Its competing phases and elements may have used any of our builds. Put on one zero, their energies agreed within 0.13 meV per atom in nine of ten, but about one magnetic run in fifty ended in another state."}, "notes": ["The moments are spins alone, and a site's is that within a sphere whose radius is about 0.4 of its atom's shortest bond.", "The values with spin–orbit coupling rest on a further run, with no atom moved and the spins started along c. All the others leave it out.", "r²SCAN puts the magnetic metals Cr, Fe and Co too low in energy beside many of their compounds, so one that has been made can seem unstable, most of all where that element is among its competing phases.", "Plain r²SCAN's moments in the antiferromagnetic metals that we tested were about right where the measured ones are large, but 1 to 2 μB too high where those are about 2 μB or less. Plain r²SCAN also gives moments, small or large, to many metals that have no magnetic order."], "caution": "Some of these results are doubtful; see the notes after them.", "structure": {"cell": {"a": 7.295, "c": 3.291}, "sites": [["Hf", "2a", 0, 0, 0], ["Zr", "4h", 0.1635, 0.6635, 0.5], ["Co", "4g", 0.3686, 0.8686, 0]], "relaxed_in": "r²SCAN", "starting_structure": "a calculated one from the Alexandria database"}, "values": {"magnetic_order": "antiferromagnetic", "kind_of_order_is_decided_in_this_method": true, "net_moment_μB_per_formula_unit": 0.0, "site_moments_μB": {"Co": [1.14, -1.14]}, "with_spin_orbit": {"sizes_of_spin_moments_μB": {"Co": 1.15}}, "without_it_on_the_same_k_points": {"sizes_of_spin_moments_μB": {"Co": 1.15}}, "list_of_orders": [{"order": "the ground state's order (spins opposed in none of the Co–Co pairs at 2.66 Å, none at 3.28 Å, all at 4.03 Å and none at 5.71 Å)", "energy_meV_per_magnetic_atom": -38}, {"order": "spins opposed in none of the Co–Co pairs at 2.66 Å, none at 3.28 Å, half at 4.03 Å and all at 5.71 Å", "energy_meV_per_magnetic_atom": -24}, {"order": "spins opposed in half of the Co–Co pairs at 2.66 Å, none at 3.28 Å, half at 4.03 Å and half at 5.71 Å", "energy_meV_per_magnetic_atom": -21}, {"order": "spins opposed in all of the Co–Co pairs at 2.66 Å, none at 3.28 Å, half at 4.03 Å and all at 5.71 Å", "energy_meV_per_magnetic_atom": -18.8}, {"order": "parallel spins (0.8 μB on Co)", "energy_meV_per_magnetic_atom": 0}]}, "ground_state": {"method": "r²SCAN", "program": "dft", "energy_above_hull_meV_per_atom": 161}, "notes_on_the_results": {"notes": ["By their coarse meshes of k-points, the list's energies can be several meV off.", "Spins are parallel out to 3.29 Å, and opposed in all of the Co–Co pairs at 4.04 Å and in none at 4.26 Å. The spins form (100) layers 1.7 to 1.9 Å apart, two up and two down.", "This is the lowest state found from 12 collinear starts. The list's distances and energies, per Co, are from rougher runs with fewer k-points, on the structure relaxed from parallel spins. With the two compared states relaxed and with the full k-points, this state lies 41 meV per Co below parallel spins. The list leaves out further states, from −5.0 up."]}}